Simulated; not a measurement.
{"formula": "Zr6FeAl2", "space_group": "P-62m", "property": "surface energy and work function", "of": {"face": "(0 0 0 1)", "termination": "half a plane of Zr3Fe, with Zr3Al2 at 1.67 Å beneath it as cut"}, "method": {"name": "r²SCAN on a slab", "program": "dft", "known_error": "In our r²SCAN tests on four faces of Fe and Ni, work functions were 0.25 to 1.0 eV too low, and Fe's mean surface energy matched measurement; other magnets' are untested."}, "notes": ["The slab was started in the crystal's magnetic order, and no other was tried at the face.", "The surface stress is rough: in our test on one face of a metal, it went from 0.8 to 1.9 N/m with the mesh and the thickness.", "The moments are sizes, for each element's outermost atoms, however deep those lie. Each is within a sphere whose radius is about 0.4 of its atom's shortest bond, so a change in that bond at the face changes the value by that alone.", "The cut leaves half of one plane on each side, and a face that ends in a whole plane can have very different values.", "The cut breaks 27.4 Zr–Zr (3.23 to 3.33 Å), 11.0 Zr–Al (2.95 Å) and 5.5 Zr–Fe (2.60 Å) bonds per nm², for the two new faces together.", "The slab is bare and stoichiometric. A learned potential (PET-OMat) chose its cut and starting positions, from which r²SCAN relaxed it. A reconstruction may have been missed, and no other thickness was tried.", "The remaining notes are on the crystal's structure and ground state.", "r²SCAN puts the magnetic metals Cr, Fe and Co too low in energy beside many of their compounds, so one that has been made can seem unstable, most of all where that element is among its competing phases.", "A non-collinear magnetic order, of which none was calculated, may be lower.", "r²SCAN can give a metal moments that are too large, or that the real one lacks, and can choose the wrong order."], "structure": {"cell": {"a": 7.952, "c": 3.332}, "sites": [["Zr", "3f", 0.3975, 0, 0], ["Zr", "3g", 0.7493, 0, 0.5], ["Fe", "1a", 0, 0, 0], ["Al", "2d", "1/3", "2/3", 0.5]], "relaxed_in": "r²SCAN", "starting_structure": "a measured one from the Crystallography Open Database", "slab": {"atoms": 72, "thickness_A": 13.3, "surface_cell": {"a": 7.95, "b": 13.78, "gamma": 90.0}}}, "values": {"surface_energy_J_per_m2": 1.9, "work_function_eV": 3.19, "tensile_surface_stress_averaged_over_directions_N_per_m": 1.3, "outer_atoms_move_out_from_slab_middle_A": {"Zr": -0.2, "Fe": -0.08}, "moment_within_spheres_of_topmost_atoms_μB": {"Fe": 2.38}, "their_moment_within_spheres_in_the_crystal_μB": {"Fe": 1.46}}, "ground_state": {"method": "r²SCAN", "program": "dft", "energy_above_hull_meV_per_atom": 40, "magnetic_order": "antiferromagnetic"}, "notes_on_the_results": {"notes": ["Another cut of this face gives 1.79 J/m², as the mean of its two sides."]}, "run_times": {"this_property": ["The learned potential PET-OMat, first guess at the structure, which DFT may not use (18 atoms): 8 s on 4 vCPUs (Intel Xeon).", "The learned potential PET-OMat, screening and relaxations of candidate slabs, 3 runs (at most 96 atoms): from 37 s (1 face) to 95 s (8 faces) on 16 vCPUs, summing to 2.9 min.", "r²SCAN relaxation in a fixed cell, 4 runs (spin-polarised, cell with vacuum): from 2.0 min (18 atoms, 55 k-points, 6 steps) to 16 min (72 atoms, 15 k-points, 10 steps) on 16 vCPUs (AMD EPYC), summing to 31 min.", "r²SCAN single point, 5 runs (spin-polarised): from 86 s (18 atoms, 595 k-points) to 3.8 min (36 atoms, 68 k-points, cell with vacuum) on 16 vCPUs (AMD EPYC), summing to 10 min.", "r²SCAN single point, 2 runs (72 atoms, 28 k-points, spin-polarised, cell with vacuum): 4.7 to 8.0 min each on 32 vCPUs (AMD EPYC).", "Together these used 19 vCPU-hours.", "These runs were for 4 cuts of its faces together."]}}